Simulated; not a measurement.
{"material": "amorphous Si₈₂Al₁₈ oxynitride with 67% N", "family": "silicate glasses and oxynitrides", "design": {"base": "Si", "second": "Al", "second_percent": 18, "third": null, "third_percent": 0, "fourth": null, "fourth_percent": 0, "nitrogen": 67}, "nominal_atomic_percent": {"Al": 7.41, "N": 39.44, "O": 19.42, "Si": 33.73}, "method": "The learned potential PET-MAD-S 1.6 cooled 6 melts of about 100 atoms (starting temperature 3600 to 4200 K) at 79 to 92 K/ps, with its pressure corrected to DFT's, to 45% of their starting temperature, and then to 300 K in a few ps. r²SCAN+rVV10 then relaxed each glass's atoms and volume at 0 K. Springs kept the hot anions from pairing. So fast a quench leaves more disorder than a real glass has, and the composition may really crystallise or unmix. VASP then calculated the cells in r²SCAN+rVV10 at one k-point, without spin. A learned potential proposes how the ions follow a strain or a field, and directions in which it slides are pinned. That can leave one cell's modulus a fifth too high. The moduli are Voigt's averages, an upper bound. Neighbours are counted within 1.32 times the cation's usual distance to its three nearest anions, and their means are over the cations. The mean bond length averages each kind of bond's median. The formation energy is from the elements' crystals and molecules, with no correction. The electrons' responses are plain r²SCAN's. The spectrum is of independent electrons on a finer mesh, with the empty bands raised by HSE06's shift. Tauc's line is fitted where α is 30,000 to 200,000 per cm, and no gap is given where it ends well below the cells' lowest transitions. The index is at 633 nm, from ε∞ in a finite field, with that spectrum's dispersion.", "check_against_measurements": {"summary": "Against measurements on dense films and bulk glasses of oxides and oxynitrides, this method's mean error, and its root-mean-square error in a change, were: density 1% low and 5% (45 cases); Young's modulus 18% low and 21% (29 cases); index 1% high and 3% (34 cases); dielectric constant κ 3% low and 37% (76 cases); Tauc gap 13% low and 23% (31 cases, and 1 with no value). Over amorphous materials of all sorts, they were 1% high and 2% for 50 bond lengths, and 1% high and 13% for 53 coordination numbers. No formation energy or thermal conductivity was compared.", "properties": {"density": {"bar": "met", "least_change_taken_as_resolved": "12%"}, "Young's modulus": {"bar": "missed, with an error in a change of 21% (23% among films), against a bar of 11% and 64% for predicting no change", "least_change_taken_as_resolved": "26%"}, "refractive index": {"bar": "missed, with an error in a change of 4.1% among films, against a bar of 3.5% and 19% for predicting no change", "least_change_taken_as_resolved": "7%"}, "dielectric constant κ": {"bar": "missed, with an error in a change of 37% (45% among films), against a bar of 15% and 90% for predicting no change", "least_change_taken_as_resolved": "45%"}, "Tauc gap": {"bar": "missed, with an error in a change of 23%, against a bar of 9% and 39% for predicting no change", "least_change_taken_as_resolved": "26%"}, "mean bond length": {"bar": "missed, with an error in a change of 2.7% among films, against a bar of 2% and 22% for predicting no change", "least_change_taken_as_resolved": "4%"}, "mean coordination number": {"bar": "missed, with an error in a change of 13% (15% among films), against a bar of 10% and 69% for predicting no change", "least_change_taken_as_resolved": "17%"}}}, "density_g_per_cm3": {"mean": 2.957, "standard_error": 0.031, "cells": 6}, "youngs_modulus_gpa": {"mean": 211.073, "standard_error": 8.38, "cells": 6}, "refractive_index": {"mean": 1.894, "standard_error": 0.01, "cells": 4}, "static_dielectric_constant": {"mean": 8.095, "standard_error": 0.423, "cells": 4}, "tauc_gap_ev": {"mean": 4.999, "standard_error": 0.088, "cells": 4}, "mean_coordination": {"mean": 4.065, "standard_error": 0.021, "cells": 6}, "mean_bond_length_angstrom": {"mean": 1.742, "standard_error": 0.003, "cells": 6}, "formation_energy_ev_per_atom": {"mean": -1.672, "standard_error": 0.014, "cells": 6}, "neighbours": {"Al": {"N": {"number": 2.977, "median_distance_angstrom": 1.888}, "O": {"number": 1.432, "median_distance_angstrom": 1.854}}, "N": {"Al": {"number": 0.555, "median_distance_angstrom": 1.888}, "Si": {"number": 2.538, "median_distance_angstrom": 1.73}}, "O": {"Al": {"number": 0.543, "median_distance_angstrom": 1.854}, "Si": {"number": 1.784, "median_distance_angstrom": 1.649}}, "Si": {"N": {"number": 2.965, "median_distance_angstrom": 1.73}, "O": {"number": 1.025, "median_distance_angstrom": 1.649}}}, "spectrum": {"note": "Near and below the gap it includes the defect states that so fast a quench leaves.", "photon_energy_ev": [4.0, 4.5, 5.0, 5.5, 6.0, 6.5, 7.0, 7.5, 8.0], "epsilon_2": [0.001, 0.006, 0.032, 0.119, 0.381, 0.722, 1.182, 1.671, 2.247]}, "notes_on_the_results": {"remarks": ["HSE06's highest filled and lowest empty levels at Γ, which may be a defect's, lie 4.02, 4.58, 4.61, 4.57 eV apart in the cells. It puts the six levels on each side of the gap 0.93 eV further apart, on average, than r²SCAN does.", "Tauc's line is fitted to the cells' mean r²SCAN spectrum of independent electrons, raised by that much, where α is 30,000 to 200,000 cm⁻¹. α first reaches 10,000 cm⁻¹ at 5.20 eV and 100,000 cm⁻¹ at 6.50 eV.", "The cells' own indices are 1.879, 1.879, 1.919, 1.899, and those cells' mean density is 2.979 g/cm³."]}, "run_times": ["melt and quench on the learned potential PET-MAD-S 1.6, 6 runs (97 to 102 atoms): 3,140 to 3,469 s each on 4 vCPUs (Intel Xeon).", "r²SCAN+rVV10 relaxation in VASP, 6 runs (97 to 102 atoms): 178 to 287 s each on 16 vCPUs (AMD EPYC, Intel Xeon).", "r²SCAN response to a field in VASP, 4 runs (97 to 102 atoms): 365 to 774 s each on 16 vCPUs (AMD EPYC, Intel Xeon).", "r²SCAN+rVV10 force constants in VASP, 4 runs (97 to 102 atoms): 355 to 738 s each on 16 vCPUs (AMD EPYC, Intel Xeon).", "r²SCAN+rVV10 elastic constants in VASP, 6 runs (97 to 102 atoms): 526 to 906 s each on 16 vCPUs (AMD EPYC, Intel Xeon).", "HSE06 levels in VASP, 4 runs (97 to 102 atoms): 110 to 133 s each on 16 vCPUs (AMD EPYC).", "r²SCAN optical spectrum in VASP, 4 runs (97 to 102 atoms): 309 to 697 s each on 16 vCPUs (AMD EPYC, Intel Xeon)."]}